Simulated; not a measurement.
{"formula": "YZnIn", "space_group": "Imm2", "property": "optical response and colour of a metal", "method": {"name": "r²SCAN", "program": "dft", "known_error": "In our tests on 21 metals, its reflectance near 633 nm missed the measured one by 4 percentage points in the median, but by 19 to 28 in copper, TiN and AuAl₂, and in an earlier test by 38 in VN."}, "notes": ["The spectrum is that of independent particles, without local fields or spin–orbit coupling. The free electrons' damping isn't calculated, but taken as 0.1 eV. The transitions between bands are smeared by 0.1 eV, and their lifetimes, which would smooth peaks and dips, are left out.", "A reflectance is a flat surface's at normal incidence, and the colour is that of its mirror reflection in daylight. They and ε are means over polarisations. The film is free-standing and has that mean ε, and the sunlight is AM1.5G. The sphere is far smaller than the wavelength, and a value for a range is a mean over photon energy. The dip is the lowest clear local minimum from 390 to 750 nm, and its place is only rough.", "The lowest plasmon is taken as the first energy at which ε₁ rises through zero with an ε₂ under 2, or under 5 if that zero is sharp. The strongest peak of energy loss can lie far higher. Over 8 eV ε₁ often grazes zero, so the plasmon can be many eV wide, and another zero could have counted. Its energy hasn't been tested against measurement."], "caution": "The crystal's structure or ground state is in some doubt; see the notes after the results.", "structure": {"cell": {"a": 4.62, "b": 7.274, "c": 8.103}, "sites": [["Y", "2a", 0, 0, 0], ["Y", "2b", 0, 0.5, 0.0152], ["Zn", "4d", 0, 0.2018, 0.6761], ["In", "4d", 0, 0.2249, 0.338]], "relaxed_in": "r²SCAN", "starting_structure": "a calculated one from the Open Quantum Materials Database"}, "values": {"unscreened_plasma_energy_of_free_electrons_eV": 3.23, "least_unscreened_plasma_energy_over_polarisations_eV": 2.49, "polarisation_of_plasmon_and_onset": "along a", "lowest_plasmon_eV": 12.71, "interband_onset_eV": null, "reflectance_percent": {"450 nm": 45, "550 nm": 49, "633 nm": 51, "650 nm": 52}, "permittivity_at_633_nm": {"ε1": 0.36, "ε2": 17}, "dip_in_reflectance": {"wavelength_nm": 450, "reflectance_percent": 45}, "interband_ε2": {"0.5 eV": 31, "0.75 eV": 23, "1 eV": 37, "1.25 eV": 30, "1.5 eV": 28, "2 eV": 17, "3 eV": 15, "5 eV": 7.3}, "colour_CIELAB": {"L*": 75, "a*": 1, "b*": 3, "C*": 4}, "sunlight_absorbed_by_an_opaque_piece_percent": 46, "daylight_through_a_10_nm_film_percent": 28, "width_of_hyperbolic_range_eV": 0.0, "absorption_of_a_small_sphere_in_water_um2_per_um3": {"400 to 700 nm": 15, "700 to 1350 nm": 5.0}, "mean_interband_ε2_from_800_to_2500_nm": 29}, "ground_state": {"method": "r²SCAN", "program": "dft", "energy_above_hull_meV_per_atom": 44, "magnetic_order": "none"}, "notes_on_the_results": {"notes": ["The free electrons' plasma energy is 3.23 eV (3.7 along a, 2.5 along b and 3.4 along c). The plasmon is given for light polarised along a, where the crystal conducts best. That polarisation's ε₁ first rises through zero at 1.01 eV, but with an ε₂ of 21 that is too damped to count as a plasmon. The lowest zero that is sharp, or has little loss, is the plasmon at 12.71 eV.", "Up to 8 eV, the mean ε₂ of the transitions between bands has a local peak of 37 at 1.0 eV. For light polarised along a, the ε₂ of the transitions between bands is already over 1 at 0.3 eV, the lowest energy that is looked at, so no onset is given. A clear window, in which it stays under 1 just above the plasmon, is looked for only where the plasmon lies under 5 eV.", "At 633 nm, by axis, ε is 2.7 + 15i along a, −6.1 + 19i along b and 4.5 + 18i along c. Depending on the polarisation, it reflects 46% along a, 60% along b and 48% along c, a contrast of 14 points.", "The absorption of a small sphere of it in water has no strong, clear peak between 0.5 and 5 eV, but rises to 68 μm² per μm³ by 5 eV. The sphere's plasmon needs ε₁ near −3.5 and a small ε₂.", "From 1.32 eV to 2.78 eV, ε₁ is negative for one polarisation and positive for another, and that is the widest of several such stretches. But to count as hyperbolic it has to be larger in size than ε₂ in both, and no such range is 0.05 eV wide. Within that stretch it comes nearest at 2.23 eV, where ε is 4.1 + 14i along a, −4.5 + 15i along b and 4.4 + 18i along c.", "The remaining notes are on the crystal's structure and ground state.", "The crystal lies 44 meV per atom above another structure of this formula, one built by analogy with a form of ErZnGa, in space group P6_3mc."]}, "run_times": {"this_property": ["r²SCAN single point with independent-particle optics (6 atoms, 500 k-points, 250-point k-mesh for the optics, 86 bands, k·p interpolation between the k-points): 2.1 min on 4 vCPUs (Intel Xeon)."]}}